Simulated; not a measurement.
{"film": "hydrogenated amorphous silicon carbide (SiC:H) with 42% H", "guest": "Au", "method": "Plane-wave PAW DFT in our DFT code, at Γ, in fixed periodic cells with one added atom of the guest. Many starts were proposed by a learned potential, and r²SCAN found every structure here, with a cutoff of 330 eV, coarse grids and a held total spin. Energies are single points at those structures, with a free spin and the program's search for lower electronic states, in r²SCAN, r²SCAN+rVV10 and PBEsol at 570 eV, and in HSE06 and DD-PBE0 at 510 eV. (The cutoffs are smooth, and the program's warnings quote their upper ends, 10% higher.) Another method may prefer another site, spin or path than r²SCAN's. DD-PBE0 is PBE0 with 1/ε∞ of exact exchange, here 0.24. A full shell with a wide gap was tested for a magnetic state only in r²SCAN. There is no spin–orbit coupling, and no thermal or zero-point term. A cell's highest filled and lowest empty Kohn–Sham levels are given where they lie at the guest, shifted for its images, which can put them outside the gap.", "cells": "The film is modelled by 5 periodic cells, with no surface, which were chosen from 12 for a low energy and a wide gap. Each was built from chosen groups, with no dangling bond, by Wooten, Winer and Weaire's bond switching on our own rough springs, at a chosen 1.95 g/cm³, so its chemistry is assumed, and a deposited film has more defects. The learned potential PET-MAD-S 1.6 then relaxed each, with or without a brief anneal, and kept whichever of 70 or more local disturbances lowered it, and r²SCAN+rVV10 relaxed it to zero stress. This record uses 3 of them.", "check_against_measurements": "We found no measured energy of solution or charge level to check these against. Ten ions' bonds in silica, two silicate glasses and As₂Se₃ were a mean of 3.7% from those in X-ray absorption, and mostly too long, which missed our mark of 3%. The measured ions have compensating charges nearby, which these lack, and six are in a glass of another composition.", "known_errors": "Cells scatter by a median 0.14 eV, and in 10 trials another seed's first search moved the stablest energy by a mean of 0.15 eV (each about 6% of a typical one), and at worst by 0.65 eV. In cells four times as large, 9 energies at charge +1 moved by a mean of 0.02 eV (about 1%), 16 at +2 by 0.10 eV (2%), and 10 at higher charges by 0.25 eV (5%), and at worst by 0.53 eV. About a tenth of charged sites have a potential that is centred away from the guest, and can be further off. VASP's r²SCAN, at the same structures, differed from 21 energies of solution by a mean of 0.04 eV (1.5%). A search twice as hard found a site over 0.1 eV lower for 16 of 81 charges, and ended that much higher for 3. Real films have rarer and deeper sites, and other defects, than a few small cells do, and their density may differ.", "film_alone": {"atoms_in_a_cell": {"Si": 40, "C": 44, "H": 60}, "density_g_per_cm3": 1.98, "r²SCAN_permittivity_at_Γ_as_a_median_of_three_cells": {"static": 5.76, "optical": 4.25}, "gap_at_Γ_eV": {"r²SCAN": 3.09, "r²SCAN+rVV10": 3.06, "PBEsol": 2.67, "HSE06": 3.7, "DD-PBE0": 4.37}}, "definitions": "An energy of solution is that of moving one atom from its own crystal (fcc Au, relaxed in each semilocal method on a dense mesh), or from the vacuum, to the lowest site found in a cell. Any electrons go to or from the middle of that method's gap. A real contact sets another Fermi level, and each eV higher adds the charge × 1 eV, so a negative energy needn't mean that the metal dissolves. A charge is the whole cell's, and needn't be the guest's oxidation state. Its images are corrected by Kumagai and Oba's scheme. Charges from −1 to +3 were tried. A learned potential relaxed over 100 starts in a cell, in its voids and its bonds, and at each charge r²SCAN relaxed the lowest few and some others. The guest replaces no atom, so a slow reaction with the film could end lower. A charge has values only if r²SCAN leaves no loose electron, hole or spin in the film in at least half of the cells, though the film's own bonds may take up or give a pair of electrons. A level under 0 or over the gap lies in a band. Two of the film's atoms count as bonded up to 0.33 Å over their covalent radii's sum, unless both are Si, Ge, B or P and they share two or more N, O or C neighbours. A bond is listed as broken or made only if their distance also changes by over 0.5 Å, and a metal's contacts with metals, Si or Ge aren't listed.", "stablest_charge_at_mid-gap": {"r²SCAN": "−1", "r²SCAN+rVV10": "−1", "PBEsol": "−1", "HSE06": "−1", "DD-PBE0": "−1"}, "its_mean_energy_of_solution_eV": {"from_its_crystal": {"r²SCAN": 1.56, "r²SCAN+rVV10": 1.54, "PBEsol": 1.58}, "from_the_free_atom": {"r²SCAN": -1.87, "r²SCAN+rVV10": -2.28, "PBEsol": -2.15, "HSE06": -1.1, "DD-PBE0": -1.11}}, "references'_moments_μB": {"the_free_atom": 1.0}, "mean_charge_levels_over_the_valence_edge_eV": {"r²SCAN": {"+3/+1": -0.49, "+1/0": 0.89, "0/−1": 1.19}, "r²SCAN+rVV10": {"+3/+1": -0.49, "+1/0": 0.89, "0/−1": 1.18}, "PBEsol": {"+3/+1": -0.55, "+1/0": 0.88, "0/−1": 0.98}, "HSE06": {"+3/+1": -0.12, "+1/0": 1.34, "0/−1": 1.48}, "DD-PBE0": {"+3/+1": 0.21, "+1/0": 1.67, "0/−1": 1.81}}, "methods_agree_on": {"the_stablest_charge": true, "the_sign_from_its_crystal": true, "the_sign_from_the_free_atom": true}, "by_charge": {"−1": {"mean_from_its_crystal_eV": {"r²SCAN": 1.56, "r²SCAN+rVV10": 1.54, "PBEsol": 1.58}, "mean_from_the_free_atom_eV": {"r²SCAN": -1.87, "r²SCAN+rVV10": -2.28, "PBEsol": -2.15, "HSE06": -1.1, "DD-PBE0": -1.11}, "r²SCAN_lowest_sites": {"cell 1": {"from_its_crystal_eV": 1.55, "charge_correction_in_that_eV": 0.34, "film's_bonds_changed": {"broken": {"Si–H": 1}}, "neighbours_Å": "H 1.62, Si 2.38", "cell's_moment_μB": 0}, "cell 2": {"charge_correction_in_that_eV": 0.34, "film's_bonds_changed": {"broken": {"Si–C": 1}}, "neighbours_Å": "H 2.08, C 2.10, Si 2.31", "cell's_moment_μB": 0, "highest_filled_level": {"over_the_film's_valence_edge_eV": 1.25, "share_on_the_guest": 0.18}}, "cell 3": {"from_its_crystal_eV": 1.51, "charge_correction_in_that_eV": 0.36, "film's_bonds_changed": {"broken": {"Si–H": 1}}, "neighbours_Å": "H 1.67, Si 2.36", "cell's_moment_μB": 0, "highest_filled_level": {"over_the_film's_valence_edge_eV": 0.82, "share_on_the_guest": 0.13}}}}, "0": {"mean_from_its_crystal_eV": {"r²SCAN": 1.91, "r²SCAN+rVV10": 1.89, "PBEsol": 1.94}, "mean_from_the_free_atom_eV": {"r²SCAN": -1.51, "r²SCAN+rVV10": -1.93, "PBEsol": -1.79, "HSE06": -0.73, "DD-PBE0": -0.73}, "r²SCAN_lowest_sites": {"cell 1": {"from_its_crystal_eV": 2.03, "film's_bonds_changed": {"broken": {"Si–Si": 1, "Si–H": 1}}, "neighbours_Å": "H 1.65, H 2.22, Si 2.39, Si 2.40, Si 2.54", "cell's_moment_μB": 1.0, "guest's_Hirshfeld_moment_μB": 0.26, "highest_filled_level": {"over_the_film's_valence_edge_eV": 1.06, "share_on_the_guest": 0.18}, "lowest_empty_level": {"over_the_film's_valence_edge_eV": 1.73, "share_on_the_guest": 0.18}, "atoms_within_3.6_Å_of_the_guest_xyz": "H 0.15 -0.18 1.63; H -0.53 -2.14 0.20; Si 0.16 2.38 -0.18; Si 0.72 -0.99 -2.07; H 2.39 -0.22 0.60; Si -1.28 1.19 -1.85; H -2.34 1.13 0.38; H 1.81 -1.63 -1.27; C -2.60 0.78 -0.62; C 3.19 0.52 0.67; C -0.84 -3.20 0.31; H -1.61 2.47 1.58; C -0.67 3.01 1.48; C 1.84 2.77 -1.00; H -0.05 2.61 2.29; Si -3.31 -0.97 -0.47; H 2.98 1.14 1.55; C -0.66 2.96 -1.85"}, "cell 2": {"from_its_crystal_eV": 1.77, "film's_bonds_changed": {"broken": {"Si–Si": 1, "Si–C": 1}}, "neighbours_Å": "C 2.08, Si 2.35, Si 2.40, Si 2.43", "cell's_moment_μB": 1.0, "guest's_Hirshfeld_moment_μB": 0.22, "highest_filled_level": {"over_the_film's_valence_edge_eV": 0.89, "share_on_the_guest": 0.19}, "lowest_empty_level": {"over_the_film's_valence_edge_eV": 1.57, "share_on_the_guest": 0.19}, "atoms_within_3.6_Å_of_the_guest_xyz": "C -1.01 1.06 -1.49; Si 0.85 -1.59 1.51; Si -0.11 1.96 1.39; Si -1.89 -1.30 0.82; H 0.49 -2.30 -0.80; H -0.28 1.76 -1.89; H 2.25 0.88 -1.26; Si -2.33 1.86 -0.48; C -0.81 -2.50 1.71; H 1.84 -2.54 0.92; H 3.03 0.58 1.10; H 2.09 2.46 -0.64; Si -1.78 0.08 -2.77; C 0.05 -3.27 -1.06; C -1.32 3.13 0.50; C 1.66 -0.82 2.95; H 3.27 -0.35 -1.19; C 2.75 1.85 -1.26; H 0.43 3.22 -1.51; Si 2.51 0.76 2.47"}, "cell 3": {"from_its_crystal_eV": 1.94, "film's_bonds_changed": {"broken": {"Si–C": 2}, "made": {"Si–C": 1}}, "neighbours_Å": "H 2.22, H 2.24, Si 2.27", "cell's_moment_μB": 1.0, "guest's_Hirshfeld_moment_μB": 0.01, "atoms_within_3.6_Å_of_the_guest_xyz": "H -0.70 0.90 1.91; H 0.83 -0.08 2.09; Si -0.66 -0.42 -2.13; H 2.25 -0.33 -0.96; C 0.33 0.88 2.29; H -1.96 1.57 -0.31; H 0.90 -2.44 -0.79; H -1.95 0.31 -2.33; H 2.14 2.10 0.65; H 0.70 -2.32 1.90; H -2.82 -1.27 -0.45; H 1.20 1.06 -2.85; Si 1.28 2.45 1.81; H -0.45 -3.27 0.67; C -2.14 2.57 -0.69; C 0.49 0.42 -3.38; H -1.79 -2.53 1.52; C -1.25 -2.20 -2.36; H 1.13 3.01 -1.35; H 2.95 0.65 1.74; C 3.33 -0.51 -0.97; Si -2.28 -2.61 -0.84"}}}, "+1": {"mean_from_its_crystal_eV": {"r²SCAN": 2.57, "r²SCAN+rVV10": 2.53, "PBEsol": 2.39}, "mean_from_the_free_atom_eV": {"r²SCAN": -0.86, "r²SCAN+rVV10": -1.29, "PBEsol": -1.34, "HSE06": -0.22, "DD-PBE0": -0.22}, "r²SCAN_lowest_sites": {"cell 1": {"from_its_crystal_eV": 2.59, "charge_correction_in_that_eV": 0.2, "film's_bonds_changed": {"broken": {"Si–H": 1}}, "neighbours_Å": "H 1.63, H 2.26, H 2.26, Si 2.39, Si 2.44, Si 2.62", "cell's_moment_μB": 0, "lowest_empty_level": {"over_the_film's_valence_edge_eV": 0.98, "share_on_the_guest": 0.17}}, "cell 2": {"from_its_crystal_eV": 2.52, "charge_correction_in_that_eV": 0.22, "film's_bonds_changed": {"broken": {"Si–C": 1}}, "neighbours_Å": "H 1.77, C 2.08, H 2.09, Si 2.41", "cell's_moment_μB": 0, "lowest_empty_level": {"over_the_film's_valence_edge_eV": 1.02, "share_on_the_guest": 0.19}, "atoms_within_3.6_Å_of_the_guest_xyz": "H 0.62 -0.49 1.59; C -0.42 0.12 -2.03; H 0.85 -1.72 -0.84; Si 2.19 0.95 0.30; H -1.11 -2.12 0.59; H -1.48 -0.15 -2.06; H 0.13 -0.71 -2.49; H -2.70 -0.66 -0.22; H -2.21 1.54 -1.14; H -0.35 2.86 0.97; C 1.68 -2.41 -0.95; Si 0.14 -0.37 3.10; H -0.53 3.07 -0.99; Si -1.90 -1.94 1.85; Si -2.52 0.49 2.06; C 1.99 1.84 1.91; C -0.92 1.15 3.02; Si 0.24 2.52 2.28; Si -0.10 1.69 -2.98; C 2.59 2.03 -1.15; C 3.42 -0.49 0.57; H 1.81 -2.45 1.74; H 2.18 1.04 2.63; Si 2.74 -2.26 0.59"}, "cell 3": {"from_its_crystal_eV": 2.58, "charge_correction_in_that_eV": 0.23, "film's_bonds_changed": {"broken": {"Si–Si": 1}}, "neighbours_Å": "Si 2.35, Si 2.39", "cell's_moment_μB": 0, "lowest_empty_level": {"over_the_film's_valence_edge_eV": 1.15, "share_on_the_guest": 0.34}, "atoms_within_3.6_Å_of_the_guest_xyz": "Si -0.03 -0.79 2.21; Si -2.28 -0.71 -0.12; H -0.97 1.96 1.49; H -1.72 0.67 -2.11; C -2.07 -0.34 -1.93; H -0.70 2.12 -2.17; H 2.20 0.31 2.19; H 0.85 3.02 0.33; C 1.35 0.27 2.88; H 1.36 -2.55 1.41; C 0.41 -2.55 1.94; H 1.14 -2.02 -2.29; H 1.97 -2.51 -0.76; H 1.54 1.91 -2.18; Si -2.40 2.09 1.10; H 0.98 1.29 3.02; C -3.27 0.44 1.04; C -2.49 -2.52 0.13"}}}, "+3": {"mean_from_its_crystal_eV": {"r²SCAN": 6.64, "r²SCAN+rVV10": 6.58, "PBEsol": 6.17}, "mean_from_the_free_atom_eV": {"r²SCAN": 3.21, "r²SCAN+rVV10": 2.76, "PBEsol": 2.44, "HSE06": 3.72, "DD-PBE0": 3.73}, "r²SCAN_lowest_sites": {"cell 1": {"from_its_crystal_eV": 7.06, "charge_correction_in_that_eV": 2.16, "film's_bonds_changed": {"broken": {"Si–Si": 1, "Si–H": 1, "Si–C": 1}, "made": {"C–H": 1}}, "neighbours_Å": "H 2.08, Si 2.32, Si 2.41, Si 2.57, C 2.60", "cell's_moment_μB": 0, "lowest_empty_level": {"over_the_film's_valence_edge_eV": -0.5, "share_on_the_guest": 0.16}, "atoms_within_3.6_Å_of_the_guest_xyz": "H -0.18 -1.97 0.64; Si 1.18 -0.95 -1.76; Si 0.54 2.34 0.00; Si -1.30 1.57 -1.56; H -0.16 1.30 2.23; C -2.38 1.04 -0.18; H -2.15 1.47 0.79; H 2.57 -0.04 0.92; H 2.20 -1.64 -0.93; C -0.04 2.31 1.81; C -0.61 -3.00 0.79; Si -3.12 -0.72 -0.04; C 0.01 -2.01 -2.76; C -0.41 3.15 -1.42; H -1.01 2.80 1.90; C -1.47 0.74 -3.15; C -2.65 -1.85 -1.51; C 3.35 0.71 1.04"}, "cell 2": {"from_its_crystal_eV": 6.59, "charge_correction_in_that_eV": 1.81, "film's_bonds_changed": {"broken": {"Si–Si": 1, "Si–H": 1}}, "neighbours_Å": "H 1.56, H 1.74, Si 2.39", "cell's_moment_μB": 0, "atoms_within_3.6_Å_of_the_guest_xyz": "H 1.40 0.00 -0.71; H -1.59 -0.13 0.72; Si 0.24 -1.91 -1.42; Si -1.60 1.08 1.85; H 0.26 2.57 0.92; C -0.10 2.15 1.85; H -1.53 1.00 -2.24; H 0.70 1.63 2.36; H 2.85 0.78 0.58; H 2.31 1.28 -1.83; H 0.25 -3.21 0.70; C 0.79 -3.24 -0.25; H -3.02 0.41 -1.49; H -1.45 -2.85 1.22; H 1.44 -2.16 2.24; H 2.19 0.83 2.58; H 1.84 -3.05 0.00; C -1.36 -2.34 -2.35; C -2.54 0.63 -2.46"}, "cell 3": {"from_its_crystal_eV": 6.27, "charge_correction_in_that_eV": 1.92, "film's_bonds_changed": {"broken": {"Si–H": 1, "Si–Si": 1, "C–H": 1}, "made": {"Si–H": 1, "Si–C": 1, "H–H": 1}}, "neighbours_Å": "Si 2.28, C 2.40, Si 2.51", "guest's_Bader_charge_e": -0.58, "cell's_moment_μB": 0, "atoms_within_3.6_Å_of_the_guest_xyz": "Si 1.00 0.30 2.03; H -0.26 -2.16 -0.85; H -0.24 -1.79 -1.51; C -1.49 0.86 -1.68; Si 0.15 2.42 0.66; H -1.71 -0.18 -1.93; H -2.71 -0.75 0.43; H 1.86 2.11 -0.82; Si -0.06 1.86 -2.30; C 0.93 2.68 -1.00; Si -2.68 1.54 -0.33; C -1.72 2.34 1.12; H 2.06 -2.33 -0.16; H 0.69 -1.05 2.86; H -1.43 -1.55 2.45; H 0.90 -0.13 -3.29; H 0.45 -3.26 0.97; C -0.15 1.29 3.21; C -3.49 -0.01 0.18; H 3.31 0.05 1.34"}}}}, "charges_with_no_value": {"+2": "In r²SCAN a hole lies in the film, or in a new bond between its anions, in most or all of the cells."}, "doubts": ["Some of these results are doubtful; see the notes after them."], "notes_on_the_results": {"doubts": ["No lower charge than the stablest was tried.", "At charge 0 in cell 3, in r²SCAN, r²SCAN+rVV10, PBEsol and HSE06, a hole lies in the film, or in a new bond between its anions.", "At charge 0 in cell 3, in DD-PBE0, much of the spin lies in the film, away from the guest.", "At charge +3 in cell 2, in r²SCAN, r²SCAN+rVV10, PBEsol and HSE06, a hole lies in the film, or in a new bond between its anions."]}, "run_times": ["the guest's starting places, by geometry alone, 3 runs: 13 to 15 s each on 4 vCPUs (AMD EPYC 9755).", "relaxations with a learned potential, and not DFT, 30 runs (145 atoms): 4 to 29 s each on one shared H100.", "relaxations at each charge, in r²SCAN at the searches' cutoff, in our DFT code, 3 runs (145 atoms): 66 to 120 s each on one H100.", "single points in r²SCAN, then r²SCAN+rVV10, then PBEsol, with the search for lower states, in our DFT code, 15 runs (144 to 145 atoms): 31 to 241 s each on 8 vCPUs (AMD EPYC, AMD EPYC 9755).", "single points in HSE06, then DD-PBE0, with the search for lower states, in our DFT code, 3 runs (144 atoms): 13 to 19 s each on one H200.", "single points in HSE06, then DD-PBE0, with the search for lower states, in our DFT code, 12 runs (145 atoms): 14 to 38 s each on one H100.", "relaxations of the film with the guest taken out, in r²SCAN at the searches' cutoff, in our DFT code, 3 runs (144 atoms): 261 to 525 s each on 4 vCPUs (AMD EPYC 9755).", "single points in r²SCAN, with the search for lower states, in our DFT code, 2 runs (144 atoms): 81 to 122 s each on 8 vCPUs (AMD EPYC 9755).", "the free atom in r²SCAN, in our DFT code (1 atoms): 26 s on 8 vCPUs (AMD EPYC).", "the free atom in r²SCAN+rVV10, in our DFT code (1 atoms): 33 s on 8 vCPUs (AMD EPYC).", "the free atom in PBEsol, in our DFT code (1 atoms): 16 s on 8 vCPUs (AMD EPYC).", "the free atom in HSE06, in our DFT code (1 atoms): 22 s on 8 vCPUs (AMD EPYC).", "the free atom in DD-PBE0, in our DFT code (1 atoms): 123 s on 8 vCPUs (Intel Xeon).", "the guest's own crystal, relaxed in r²SCAN, in our DFT code (1 atoms): 10 s on 8 vCPUs (AMD EPYC).", "the guest's own crystal, relaxed in r²SCAN+rVV10, in our DFT code (1 atoms): 11 s on 8 vCPUs (AMD EPYC).", "the guest's own crystal, relaxed in PBEsol, in our DFT code (1 atoms): 8 s on 8 vCPUs (AMD EPYC)."]}